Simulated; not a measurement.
{"formula": "LiMnS2", "space_group": "Pnnm", "property": "relaxed structure and formation energy", "method": {"name": "r²SCAN", "program": "dft", "known_error": "On compounds other than oxides and halides in our tests, it missed measured formation enthalpies by 0.06 eV per atom and volumes by 1.6% on average. Its competing phases and elements may have used any of our builds. Put on one zero, their energies agreed within 0.13 meV per atom in nine of ten, but about one magnetic run in fifty ended in another state."}, "notes": ["A learned potential took the relaxation's first steps, and DFT finished it. No distortion of lower symmetry was looked for, except any that an order of spins or orbitals brings, so the crystal may be unstable against one.", "The hull is built from a list of measured and predicted phases of these elements, in the same method. Most of those were relaxed by a learned potential and then loosely by DFT, which in a few left the potential's cell as it was.", "In our tests the cohesive energies of 22 transition metals missed by 0.4 eV per atom on average, and a compound carries its elements' errors in proportion.", "The formation energy is relative to bcc Li, antiferromagnetic δ-Mn (lower in r²SCAN than its usual form) and orthorhombic S₈.", "Its gap is called direct or indirect in the zone of the magnetic cell, which is twice as large as the crystal's primitive cell and folds its bands.", "r²SCAN can choose the wrong magnetic order, or give one to a crystal that really has none."], "caution": "Some of these results are doubtful; see the notes after them.", "structure": {"cell": {"a": 6.028, "b": 6.381, "c": 3.382}, "sites": [["Li", "2a", 0, 0, 0], ["Mn", "2d", 0, 0.5, 0.5], ["S", "4g", 0.212, 0.3425, 0]], "relaxed_in": "r²SCAN", "before_relaxation": {"source": "a calculated one, made by putting other elements into a structure from the Materials Project or the Crystallography Open Database and relaxing it with the learned potential PET-OMat", "space_group": "Pnnm", "cell": {"a": 5.982, "b": 6.332, "c": 3.422}, "sites": [["Li", "2a", 0, 0, 0], ["Mn", "2d", 0, 0.5, 0.5], ["S", "4g", 0.2133, 0.3399, 0]]}}, "values": {"formation_energy_eV_per_atom": -1.166, "energy_above_hull_meV_per_atom": 0, "cohesive_energy_eV_per_atom": 3.84, "band_gap_eV": 1.09, "gap_is_direct": false, "least_direct_gap_eV": 1.31, "density_g_per_cm3": 3.22, "volume_Å3_per_atom": 16.26, "magnetic_order": "antiferromagnetic", "kind_of_order_is_decided_in_this_method": true, "net_moment_μB_per_formula_unit": 0.0, "dimensions_of_bonding": 3, "is_polar": false, "nearest_neighbours_Å": {"Mn–S": 2.35, "Li–S": 2.53}, "neighbours": {"Li": "6 S (2 at 2.53 and 4 at 2.62 Å) [LiS₆ octahedron, angles 80 to 100°]", "Mn": "6 S (4 at 2.35 and 2 at 2.79 Å) [MnS₆ octahedron, uneven bonds]", "S": "3 Mn (2 at 2.35 and 1 at 2.79 Å) and 3 Li (1 at 2.53 and 2 at 2.62 Å)"}, "shortest_distances_of_other_pairs_Å": {"Li–Mn": 3.01, "Li–Li": 3.38, "Mn–Mn": 3.38}, "lowest_mixture_of_other_formulas": [{"formula": "LiMn2S3", "space_group": "Immm", "share_of_atoms": 0.5, "formation_energy_eV_per_atom": -1.142, "structure_is_by_analogy": true}, {"formula": "Li2MnS3", "space_group": "C2/m", "share_of_atoms": 0.5, "formation_energy_eV_per_atom": -1.148, "structure_is_from": "our own calculations"}], "energy_above_that_mixture_meV_per_atom": -21}, "notes_on_the_results": {"notes": ["Through its 6 S, Li shares faces with 2 Mn, edges with 2 Li and 4 Mn, and corners with 8 Li (Li–S–Li 132°) and 4 Mn. Through its 6 S, Mn shares faces with 2 Li, edges with 4 Li and 2 Mn, and corners with 4 Li and 8 Mn (Mn–S–Mn 132°).", "Another structure of this formula, one built by analogy with a form of LiCoS₂, in space group C2/m, lies 18 meV per atom above the crystal.", "The relaxed crystal is itself among the listed phases, one from our own calculations.", "Without a U, the gap in r²SCAN of a compound with moments on an open d shell can be several times too narrow."]}, "run_times": {"relaxation_and_ground_state": ["r²SCAN single point, 18 runs (spin-polarised): from 9 s (8 atoms, 96 k-points, light settings) to 29 s (8 atoms, 300 k-points) on 4 vCPUs (Intel Xeon), summing to 4.5 min.", "r²SCAN single point, 6 runs (spin-polarised): from 12 s to 19 s (both of those: 32 atoms, 24 k-points, light settings) on 16 vCPUs (Intel Xeon), summing to 88 s.", "r²SCAN relaxation, 3 runs (spin-polarised): from 14 s (16 atoms, 96 k-points, 6 steps) to 23 s (16 atoms, 32 k-points, 6 steps) on 16 vCPUs (Intel Xeon), summing to 56 s.", "r²SCAN single point with band energies, 3 runs (16 atoms, 162 k-points, spin-polarised): from 13 s (bands at 15 k-points) to 26 s (bands at 40 k-points) on 16 vCPUs (Intel Xeon), summing to 60 s.", "Together these used 72 vCPU-minutes."]}}